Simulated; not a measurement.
{"property": "capture of carriers at a defect's level", "host": "silicon", "formula": "Si", "space_group": "Fd-3m", "defect": "Au on a site of Si next to C on a site of Si", "symbol": "Au_Si–C_Si", "level": "(+1/0)", "series": ["Capture at the levels of Au_Si–C_Si in silicon", "Capture at the (+1/0) level of Au_Si in silicon, alone and with a neighbouring defect", "Capture at the (+1/0) level of C_Si in silicon, alone and with a neighbouring defect"], "method": "Every value is calculated by DFT, and not measured, in our plane-wave PAW DFT code. Each is under its method's name: the screened hybrid HSE06; DD-r²SCAN, which is r²SCAN with a share of 1/ε∞ = 0.089 of unscreened exact exchange; the middle-range hybrid HISS; or plain r²SCAN, whose gap is too narrow. The cell has 216 sites, on r²SCAN's lattice, with a shifted 2×2×2 k-mesh and smooth cutoffs centred on 390 eV (HSE06 and HISS) and 420 eV (DD-r²SCAN and r²SCAN). Each charge's start came from a search of many sites, shapes and spins in r²SCAN and HSE06, on an earlier build. HSE06 relaxed those starts. To find two states that a downhill path joins, one charge's structure is then given the other charge and relaxed. Each method relaxed both states at those spins, and followed each along the line through the minima, with closed shells kept unpolarised. Lower electronic states were searched for at both minima's structures, and not at the other points. The points take a looser SCF tolerance than the default, which moved a test's energy by under 0.2 meV. Where the carrier leaves its orbital on the defect, the difference of the two curves is extended as a straight line. Levels have Kumagai and Oba's correction (Phys. Rev. B 89, 195205), and count from that method's own band edges. Cross-sections follow Alkauskas, Yan and Van de Walle (Phys. Rev. B 90, 075202), on each method's anharmonic curves. All take HSE06's electron–phonon coupling with the bands within 26 meV of the edge, uncorrected for the cell's charge, and a point charge's Sommerfeld factor at HSE06's harmonic mean mass. That analysis is by our own code. There is no spin–orbit coupling, dispersion term, vibrational entropy or narrowing of the gap by vibrations.", "lab_check": {"result": "This kind missed most of the marks that were set before it was compared with measurements. Only its levels passed. The figures are HSE06's, mostly for Si, Ge and GaN, and no gate oxide or silicon nitride was checked.", "levels": "Passed in HSE06 and DD-r²SCAN, and missed in the other two. 55 of 57 were found, and missed by 0.13 eV on average (10% of the gap), and by up to 0.67. DD-r²SCAN's missed by 0.13, HISS's by 0.18 and r²SCAN's by 0.28. Differences within a host missed by 0.14 eV, which is 90% of their mean size, though those over 0.2 eV had the right sign in 93% of pairs. The only three in oxides (Ga₂O₃ and ZnO) were all about 0.4 eV too shallow (34 to 71% of their depth). HSE06's gaps of GaN and AlN are 8% too narrow, and the other hybrids' 5 to 16% too wide. Oxides' gaps may be further off.", "relaxation_energies": "Missed. 20 were too large by 0.17 eV on average (53% of the measured mean), as an offset and not a factor, and the other hybrids' were larger still. In GaN about 0.07 eV of that comes from how the measured ones are defined. Changes within a host were good to 28%, and those over 0.1 eV had the right sign in 96% of pairs. Ten phonon energies were 37% too low, largely as they leave out the ions beyond the cell.", "light": "Missed. All 16 energies were too low, by 0.45 eV on average (17%; DD-r²SCAN's missed by 12% and HISS's by 11%) and by up to 1.3 in ZnO, though changes over 0.2 eV within a host all had the right sign. Ten widths in GaN were within 11% on average, but their order was unreliable.", "cross_sections": "Missed badly. 30 of 44 got a value. The 16 that release under three times their relaxation energy were off by a median factor of 10, and by up to 10⁵. The other 14 were off by a median factor of about 6,000, and by up to 10¹⁰ or more, nearly all too low, as were all 7 at attractive centres.", "barriers": "Missed. The cross-sections' own had a value for only 11, which missed by 0.02 eV on average, or as much as their size. Of the 16 classical barriers on the curves, 8 were under 0.1 eV, and the rest were 0.12 to 2.3 eV. So a high barrier or a small cross-section here doesn't show that the real capture is slow."}, "known_error": "A random sample, of 69 levels of 25 defects, was repeated in HSE06 in a cell about twice as large, at one k-point. In gaps over 2 eV the levels moved by 0.3% of the gap on average, the relaxation energies by 1.5% of their mean and the barriers by 5% of theirs. In narrower gaps those were 1.3%, 7% and 27%, the last mostly in a few cases. Cross-sections typically moved under twofold, but at worst by over 10⁵ (in Ge). By the later, fuller set of those repeats, about one in nine distances between the minima, and one in seven Huang–Rhys factors, moved by 10% or more. Searching 26 crossings in all coordinates changed their barriers by about 20% of their mean, and lowered 5 by over 0.1 eV. In a small cell, VASP's HSE06 repeated 172 sums of the two relaxation energies to 0.3% of their mean in the wider gaps, and to 0.5% in the narrower. In one more it ended in another electronic state, and was 55% higher. A barrier that rests on an extended curve is rough. Searching 61 defects again, with three times the random moves, found a lower state at 7 of their 183 stable charges (4%).", "definitions": "Q is the mass-weighted distance along the straight line from the higher charge's minimum (x = 0) to the lower's (x = 1). A charge's relaxation energy is its energy at the other's structure above its own minimum. Its phonon energy is from the cell's curvature along Q about that minimum, and its Huang–Rhys factor counts the phonons in its relaxation. A barrier on the curves is the least classical energy at which the two states meet, with the carrier at its band's edge. Tunnelling or a crossing off the line can make a real activation energy far lower, and a repulsive centre's field adds to it. Marcus's is (released − λ)²/4λ, for the mean relaxation energy λ, where the two are within twofold. A capture is inverted if it releases more than the final charge's relaxation energy. Light's energies are vertical ones, between the level and that band's edge. They're given where they lie in the gap and both charges keep the carrier on the defect, and don't show that it glows. A width is at half height, for a Gaussian. It takes one vibration along the line for all those in the cell, and so is narrower than they would give wherever soft and stiff ones both take part. A cross-section is for direct capture by many phonons alone, into one final structure, and is the coefficient over √(3kT/m), with the density-of-states mass. It leaves out capture through excited or hydrogen-like states, other vibrations, Auger capture and light, so a real one can be far larger. The carrier is taken to be in its band, though many oxides trap holes by themselves. A host's atom between the sites, with an empty site beside it, has sometimes just swung aside by about 1 Å, with its bonds whole. A small v is a vacancy.", "band_gap_eV": {"HSE06": 1.14, "DD-r²SCAN": 1.15, "HISS": 1.42, "r²SCAN": 0.77}, "level_above_valence_band_eV": {"HSE06": 0.26, "DD-r²SCAN": 0.24, "HISS": 0.35, "r²SCAN": 0.11}, "distance_between_the_minima_u½Å": {"HSE06": 1.46, "DD-r²SCAN": 1.38, "HISS": 1.54, "r²SCAN": 1.19}, "longest_move_of_an_atom_Å": {"HSE06": 0.09, "DD-r²SCAN": 0.08, "HISS": 0.09, "r²SCAN": 0.07}, "states": [{"charge": 1, "net_spin_μB": 0, "structure_in_HSE06": "One Au lies 0.46 Å from a 4-fold site of Si, with 1 C at 2.20 Å and 3 Si at 2.51 Å. One C lies 0.30 Å from a 4-fold site of Si, with 3 Si at 1.95 Å and 1 Au at 2.20 Å. Those two atoms are 2.20 Å apart.", "relaxation_energy_eV": {"HSE06": 0.1, "DD-r²SCAN": 0.09, "HISS": 0.12, "r²SCAN": 0.06}, "phonon_energy_meV": {"HSE06": 20, "DD-r²SCAN": 20, "HISS": 21, "r²SCAN": 20}, "Huang_Rhys_factor": {"HSE06": 5.0, "DD-r²SCAN": 4.5, "HISS": 5.8, "r²SCAN": 3.2}}, {"charge": 0, "net_spin_μB": 1, "structure_in_HSE06": "One Au lies 0.45 Å from a 4-fold site of Si, with 1 C at 2.22 Å and 3 Si at 2.46 to 2.53 Å. One C lies 0.31 Å from a 4-fold site of Si, with 3 Si at 1.93 to 1.94 Å and 1 Au at 2.22 Å. Those two atoms are 2.22 Å apart.", "relaxation_is_a_rough_one_from_an_extended_curve_in": "r²SCAN", "relaxation_energy_eV": {"HSE06": 0.11, "DD-r²SCAN": 0.1, "HISS": 0.13, "r²SCAN": 0.06}, "phonon_energy_meV": {"HSE06": 21, "DD-r²SCAN": 21, "HISS": 21, "r²SCAN": 20}, "Huang_Rhys_factor": {"HSE06": 5.2, "DD-r²SCAN": 4.7, "HISS": 6.0, "r²SCAN": 2.8}}], "electron_capture": {"reaction": "Au_Si–C_Si(+1) + e⁻ → Au_Si–C_Si(0)", "centre": "attractive", "energy_released_eV": {"HSE06": 0.88, "DD-r²SCAN": 0.91, "HISS": 1.07, "r²SCAN": 0.66}, "barrier_rests_on_an_extended_curve_in": "HSE06, DD-r²SCAN, HISS and r²SCAN", "barrier_on_the_curves_eV": {"HSE06": 1.42, "DD-r²SCAN": 1.72, "HISS": 1.72, "r²SCAN": 2.12}, "Marcus's_barrier_eV": {"HSE06": 1.46, "DD-r²SCAN": 1.79, "HISS": 1.82, "r²SCAN": 1.5}, "emitted_light_eV": {"HSE06": 0.78, "DD-r²SCAN": 0.81, "HISS": 0.95}, "its_width_at_0_K_eV": {"HSE06": 0.11, "DD-r²SCAN": 0.11, "HISS": 0.12}, "absorbed_light_that_frees_the_carrier_eV": {"HSE06": 0.98, "DD-r²SCAN": 1.0, "HISS": 1.19, "r²SCAN": 0.73}, "doubts_on_the_cross_section": "In HSE06 the capture releases over three times its relaxation energy, where one vibration gives far too little, and other routes usually take over. An attractive centre often captures much faster through its hydrogen-like states.", "direct_multiphonon_cross_section_at_300_K_cm²": {"HSE06": "under 1e-24", "DD-r²SCAN": "under 1e-24", "HISS": "under 1e-24", "r²SCAN": "under 1e-24"}, "in_HSE06": {"coupling_eV_per_u½Å": 0.0027, "coupling_taken_at": "Au_Si–C_Si(0)", "Sommerfeld_factor_at_300_K": 7.4}}, "hole_capture": {"reaction": "Au_Si–C_Si(0) + h⁺ → Au_Si–C_Si(+1)", "centre": "neutral", "energy_released_eV": {"HSE06": 0.26, "DD-r²SCAN": 0.24, "HISS": 0.35, "r²SCAN": 0.11}, "barrier_on_the_curves_eV": {"HSE06": 0.08, "DD-r²SCAN": 0.08, "HISS": 0.15, "r²SCAN": 0.01}, "Marcus's_barrier_eV": {"HSE06": 0.06, "DD-r²SCAN": 0.06, "HISS": 0.1, "r²SCAN": 0.01}, "emitted_light_eV": {"HSE06": 0.16, "DD-r²SCAN": 0.15, "HISS": 0.23}, "its_width_at_0_K_eV": {"HSE06": 0.1, "DD-r²SCAN": 0.1, "HISS": 0.11}, "absorbed_light_that_frees_the_carrier_eV": {"HSE06": 0.37, "DD-r²SCAN": 0.33, "HISS": 0.48}, "doubts_on_the_cross_section": "The coupling is that of one of several orbitals of nearly the same energy, so the carrier's own may differ.", "direct_multiphonon_cross_section_at_300_K_cm²": {"HSE06": 3e-15, "DD-r²SCAN": 3e-15, "HISS": 5.5e-16, "r²SCAN": 1.2e-14}, "its_range_among_the_hybrids_in_decades": 0.7, "in_HSE06": {"coupling_eV_per_u½Å": 0.019, "coupling_taken_at": "Au_Si–C_Si(+1)", "Sommerfeld_factor_at_300_K": 1.0, "coefficient_at_300_K_cm³_per_s": 4.7e-08, "cross_section_cm²": {"150 K": 1.4e-15, "450 K": 4.4e-15}, "its_activation_energy_near_300_K_eV": 0.03}}, "agreement_between_methods": {"the_level_lies": {"in the gap's lower half": "HSE06, DD-r²SCAN, HISS and r²SCAN"}, "the_lower_barrier_on_the_curves_is": {"the hole's": "HSE06, DD-r²SCAN, HISS and r²SCAN"}, "the_electron's_capture_is": {"inverted": "HSE06, DD-r²SCAN, HISS and r²SCAN"}, "the_hole's_capture_is": {"inverted": "HSE06, DD-r²SCAN, HISS and r²SCAN"}, "range_of_λ_among_the_hybrids_as_percent_of_its_mean": 28}, "atoms_in_HSE06": {"orbital_that_takes_the_carrier": "By Löwdin's projections at x = 0.5 and one k-point, which can make like atoms differ, it has 31% on Si6 (mostly p), 10% on Au1 (mostly d), 7% on Si5 (mostly p) and 7% on Si4 (mostly p), and 14% on the half of the atoms that is furthest from the defect.", "bonds_and_near_distances_that_change_most_Å_from_+1_to_0": ["Si4–Au1 2.512 → 2.463", "Si5–Au1 2.512 → 2.463", "Au1–C1 2.195 → 2.224", "Si8–Si10 2.396 → 2.368", "Si11–Si9 2.396 → 2.369", "Si7–Si5 2.378 → 2.352"], "columns": "atom | place at x = 0, in Å from the defect's middle | move to x = 1, in Å | moments at x = 0 and 1, in μB", "nearest_atoms": ["Au1 | 0.63 -0.63 0.63 | 0.04 0.00 0.00 | 0.00 0.19", "C1 | -0.63 0.63 -0.63 | -0.02 0.00 0.00 | 0.00 0.01", "Si1 | -1.69 1.69 0.62 | -0.01 -0.02 0.01 | 0.00 0.00", "Si2 | 0.62 1.69 -1.69 | 0.00 -0.02 0.02 | 0.00 0.01", "Si3 | -1.69 -0.62 -1.69 | -0.01 -0.01 0.02 | 0.00 0.00", "Si4 | 2.27 -2.27 -0.35 | 0.04 0.08 0.01 | 0.00 0.05", "Si5 | 2.27 0.35 2.27 | 0.04 -0.01 -0.08 | 0.00 0.06", "Si6 | -0.35 -2.27 2.27 | -0.07 0.02 -0.03 | 0.00 0.23", "Si7 | 3.56 1.78 0.87 | 0.04 0.02 0.01 | 0.00 0.03", "Si8 | -1.78 -3.56 0.87 | -0.04 -0.02 0.04 | 0.00 0.04", "Si9 | -1.77 -0.87 3.56 | -0.04 -0.04 0.02 | 0.00 0.04", "Si10 | -3.15 -4.95 2.26 | -0.03 -0.02 0.00 | 0.00 0.03", "Si11 | -3.15 -2.26 4.95 | -0.03 0.00 0.02 | 0.00 0.03"]}, "curves_in_HSE06": {"columns": "x | Q in u½Å | the cell's energy in eV above its own minimum, of Au_Si–C_Si(+1) | of Au_Si–C_Si(0). Brackets mark a point that the curve leaves out, as one charge's electrons are changing their state there or before it, and a dash one that wasn't obtained.", "points": ["-4.99 | -7.27 | 2.593 | –", "-3.65 | -5.32 | 1.397 | –", "-2.39 | -3.49 | 0.601 | –", "-1.17 | -1.70 | 0.143 | (0.243)", "0.00 | 0.00 | 0.000 | 0.106", "0.25 | 0.36 | 0.006 | 0.060", "0.50 | 0.73 | 0.026 | 0.027", "0.75 | 1.09 | 0.057 | 0.007", "1.00 | 1.46 | 0.101 | 0.000", "2.14 | 3.12 | 0.445 | 0.141", "3.35 | 4.89 | (0.983) | 0.596", "4.63 | 6.74 | (1.757) | 1.381", "6.04 | 8.79 | – | 2.627"]}, "host_crystal": {"primitive_cell_Å": ["0.0000 2.7221 -2.7221", "-2.7221 -2.7221 0.0000", "0.0000 2.7221 2.7221"], "supercell_matrix": [[-3, -6, -3], [-3, 0, 3], [-3, 0, -3]], "nearest_image_Å": 16.3, "means_over_directions_in_HSE06": {"optical_permittivity": 11.22, "static_permittivity": 11.2}, "masses_of_one_band_and_valley_in_HSE06": {"electron": {"density_of_states": 0.32, "harmonic_mean": 0.26}, "hole": {"density_of_states": 0.57, "harmonic_mean": 0.22}}}, "run_times": ["HSE06 relaxation and search for lower electronic states in our DFT code, 3 runs (216 atoms): 32 to 40 s each on one H200.", "HSE06 in our DFT code: both charges' relaxations, the points of both curves, and the searches for lower electronic states (216 atoms): 320 s on one H200.", "HSE06 relaxation of the perfect supercell, and band edges in the primitive cell, in our DFT code (216 atoms): 16 s on one H200.", "HSE06 electron–phonon couplings with the band edges in our DFT code (216 atoms): 325 s on one H200.", "DD-r²SCAN in our DFT code: both charges' relaxations, the points of both curves, and the searches for lower electronic states (216 atoms): 576 s on one H200.", "DD-r²SCAN relaxation of the perfect supercell, and band edges in the primitive cell, in our DFT code (216 atoms): 18 s on one H100.", "HISS in our DFT code: both charges' relaxations, the points of both curves, and the searches for lower electronic states (216 atoms): 415 s on one H200.", "HISS relaxation of the perfect supercell, and band edges in the primitive cell, in our DFT code (216 atoms): 29 s on one H200.", "r²SCAN in our DFT code: both charges' relaxations, the points of both curves, and the searches for lower electronic states (216 atoms): 2,416 s on 32 vCPUs (AMD EPYC).", "r²SCAN relaxation of the perfect supercell, and band edges in the primitive cell, in our DFT code (216 atoms): 38 s on 32 vCPUs (AMD EPYC)."]}